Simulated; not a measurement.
{"formula": "Cd4ZnSe5", "space_group": "R3m", "property": "point defect", "of": {"defect": "Li on Cd's site", "site": ["Cd", "3a", 0, 0, 0.1965]}, "method": {"name": "r²SCAN+rVV10 supercell at one k-point, searched from several starting structures in PBEsol, corrected for its size, and set against HSE06's band edges", "program": "VASP 6.6.1, with our DFT code for the band edges and the permittivity, and pydefect 0.10.1 for the correction", "known_error": "Twenty-four acceptors' levels were 0.26 eV from measured ones on average, and mostly too deep; formation energies were 0.5 eV off for Schottky and Frenkel pairs, nearly all in halides, and a like calculation of neutral oxygen vacancies was 0.8 eV off."}, "notes": ["Charges from +1 to −1 were calculated, in a supercell of 70 atoms whose images lie 11.2 Å apart. There, at one mean-value k-point, away from Γ, VASP relaxed twelve defect structures with PBEsol, and then, with r²SCAN+rVV10, the best at each charge that the defect held. A relaxation stops, often at its first step in the second functional, once it is predicted to gain under 4 meV more in the first or 8 meV in the second, and that gain is counted. One that runs out of steps may have up to 50 meV left. The size correction (after Kumagai and Oba) uses a static permittivity of 9.7 to 10.1 by axis. Of three sites it is on the one that is lowest at a charge of −1, by 0.02 and 0.04 eV in PBEsol. Its other charges were started only there, and on another site its levels may differ. Of the four sites that Cd has, only three were calculated.", "Only the nearest neighbours are listed, so longer bonds may be left out."], "caution": "Some of these results are doubtful; see the notes after them.", "structure": {"cell": {"a": 4.24, "c": 52.336}, "sites": [["Cd", "3a", 0, 0, 0], ["Cd", "3a", 0, 0, 0.1965], ["Cd", "3a", 0, 0, 0.4018], ["Cd", "3a", 0, 0, 0.5983], ["Zn", "3a", 0, 0, 0.7986], ["Se", "3a", 0, 0, 0.0503], ["Se", "3a", 0, 0, 0.2468], ["Se", "3a", 0, 0, 0.4523], ["Se", "3a", 0, 0, 0.6485], ["Se", "3a", 0, 0, 0.8452]], "relaxed_in": "r²SCAN+rVV10", "starting_structure": "a calculated one from the Alexandria database"}, "values": {"host_band_gap_eV": 1.57, "stable_charges": [0, -1], "further_charges_may_be_stable": true, "transition_levels": [{"charges": "0/-1", "above_valence_band_eV": null, "below_conduction_band_eV": null}], "formation_energy_with_fermi_level_at_valence_band_top_eV": {"+1": 1.44, "0": null, "-1": 1.05}, "formation_energy_with_fermi_level_in_mid_gap_eV": 0.27, "growth_for_these_energies": {"favours_the_defect": "most", "chemical_potentials_from_elements_at_0_K_eV": {"Li": -2.13, "Cd": -1.45}, "in_equilibrium_with": ["the phases into which the crystal would decompose, in its place", "elemental Se", "solid CdSe from the Materials Project", "solid Li₂Se from the Materials Project"]}}, "ground_state": {"method": "r²SCAN+rVV10", "program": "our DFT code", "energy_above_hull_meV_per_atom": 18, "magnetic_order": "none"}, "notes_on_the_results": {"notes": ["Aligned by the mean electrostatic potential, HSE06's valence-band top lies 0.27 eV below r²SCAN+rVV10's, and its conduction-band bottom 0.26 eV above r²SCAN+rVV10's, whose gap is 1.04 eV with the supercell's settings. Unless it is said below, a deep level stays put while those edges move, so its depth changes by that edge's shift.", "The level (0/−1) isn't settled: at a charge of 0, the search for a trapped hole found only one that has at most a quarter of its orbital on any one atom, and whose depth this method can't give. It isn't known whether the defect can turn positive.", "At a charge of −1, it has 4 Se at 2.50 Å, where Cd had 4 Se at 2.62 Å.", "At a charge of +1 it or the atoms near it can rearrange, but the best such structure that was found misses being stable by 0.49 eV where it comes nearest: it has 4 Se at 2.39 to 2.52 Å, where Cd had 4 Se at 2.62 Å, and lies 0.5 Å off the site, and 2 Se atoms have moved 0.9 Å off their sites, and two Se have formed a bond of 2.44 Å.", "These energies put the crystal 18 meV per atom above its competing phases of other formulas, which is within the functional's error, so it is taken as level with them, which narrows the chemical potentials' range or fixes them.", "These further numbers aren't settled. A state at a charge of 0 isn't counted, since a carrier might trap itself more deeply. If it is counted, then by r²SCAN+rVV10's own states, at +1, 0 and −1, (0/−1) lies 0.04 eV above the valence-band top. A carrier in a wide orbital is counted from its band edge there, and moves with it from r²SCAN to HSE06. The energy of a hole in a wide orbital depends on the cell. At its one k-point, the perfect crystal's highest filled level lies 0.12 eV below the valence-band top. At a charge of 0 the search for a trapped hole found one that is bound by 0.17 eV, but only 23% of it lies on its leading atom. The distortion that traps the hole costs 0.40 eV, so that its light would peak at 1.00 eV.", "These numbers aren't settled, and are only for information. With the Fermi level at the valence-band top, the formation energy came out at 0.95 eV or less at a charge of 0. A bound isn't a run's energy, but that of the next charge with a weakly bound carrier added.", "With the Fermi level less than 0.52 eV below the conduction-band bottom its energy is below zero, so it would form until it had pushed the Fermi level back.", "The remaining notes are on the crystal's structure and ground state.", "At its size, the gap in r²SCAN+rVV10 is typically 20 to 40% too narrow, by our tests, and can be under half the real one."]}, "run_times": {"this_property": ["Our DFT code, r²SCAN single point, 2 runs (10 atoms): 15 s (49 k-points) and 31 s (169 k-points) on 4 vCPUs (AMD EPYC).", "Our DFT code, r²SCAN single point with band energies, 2 runs (10 atoms, 49 k-points): 15 s (bands at 3 k-points) and 25 s (bands at 28 k-points) on 4 vCPUs (AMD EPYC).", "Our DFT code, HSE06 single point (10 atoms, 64 k-points): 83 s on 16 vCPUs (Intel Xeon).", "Our DFT code, r²SCAN single point with band energies (10 atoms, 100 k-points, bands at 4 k-points): 15 s on 4 vCPUs (Intel Xeon 6975P-C).", "Our DFT code, r²SCAN DFPT Γ-point phonons, permittivity and Born charges with their ground state (10 atoms, 100 k-points, 200-point k-mesh for the density and further k-points of its own for the field's response): 6.9 min on 4 vCPUs (Intel Xeon Platinum 8488C).", "pydefect, finite-size charge corrections, 16 runs: 2 to 3 s each on 4 vCPUs, summing to 35 s.", "Its runs, timed or not, include those on the perfect crystal, and any on an element, but not those behind its hull of competing phases."]}}